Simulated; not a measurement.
{"formula": "Rh3AgZn4", "space_group": "P4/mmm", "property": "relaxed structure and formation energy", "method": {"name": "r²SCAN", "program": "dft", "known_error": "On alloys and other crystals with few anions or none in our tests, it missed measured formation enthalpies by 0.05 eV per atom and volumes by 1.5% on average. Its competing phases and elements may have used any of our builds. Put on one zero, their energies agreed within 0.13 meV per atom in nine of ten, but about one magnetic run in fifty ended in another state."}, "notes": ["A learned potential took the relaxation's first steps, and DFT finished it. No distortion of lower symmetry was looked for, except any that an order of spins or orbitals brings, so the crystal may be unstable against one.", "The hull is built from a list of measured and predicted phases of these elements, in the same method. Most of those were relaxed by a learned potential and then loosely by DFT, which in a few left the potential's cell as it was.", "In our tests the cohesive energies of 22 transition metals missed by 0.4 eV per atom on average, and a compound carries its elements' errors in proportion.", "The states at the Fermi level are averaged over about 0.1 eV.", "A label such as Rh1 counts that element's sites, in the structure's order.", "The formation energy is relative to fcc Rh, fcc Ag and hcp Zn."], "caution": "Some of these results are doubtful; see the notes after them.", "structure": {"cell": {"a": 3.042, "c": 11.955}, "sites": [["Rh", "1a", 0, 0, 0], ["Rh", "2g", 0, 0, 0.2456], ["Ag", "1b", 0, 0, 0.5], ["Zn", "2h", 0.5, 0.5, 0.1206], ["Zn", "2h", 0.5, 0.5, 0.3582]], "relaxed_in": "r²SCAN", "before_relaxation": {"source": "a calculated one from the Alexandria database", "space_group": "P4/mmm", "cell": {"a": 3.081, "c": 12.101}, "sites": [["Rh", "1a", 0, 0, 0], ["Rh", "2g", 0, 0, 0.2459], ["Ag", "1b", 0, 0, 0.5], ["Zn", "2h", 0.5, 0.5, 0.1206], ["Zn", "2h", 0.5, 0.5, 0.3585]]}}, "values": {"formation_energy_eV_per_atom": -0.372, "energy_above_hull_meV_per_atom": 26, "cohesive_energy_eV_per_atom": 3.51, "band_gap_eV": 0.0, "states_at_fermi_level_per_eV_per_atom": 0.36, "unenhanced_sommerfeld_coefficient_mJ_per_K2_per_mol_of_atoms": 0.84, "density_g_per_cm3": 10.18, "volume_Å3_per_atom": 13.83, "magnetic_order": "none", "dimensions_of_bonding": 3, "is_polar": false, "nearest_neighbours_Å": {"Rh–Zn": 2.54, "Ag–Zn": 2.74}, "neighbours": {"Rh1": "8 Zn at 2.59 Å and 6 Rh (2 at 2.94 and 4 at 3.04 Å)", "Rh2": "8 Zn (4 at 2.54 and 4 at 2.62 Å), 5 Rh (1 at 2.94 and 4 at 3.04 Å) and 1 Ag at 3.04 Å", "Ag": "8 Zn at 2.74 Å, 2 Rh at 3.04 Å and 4 Ag at 3.04 Å", "Zn1": "8 Rh (4 at 2.59 and 4 at 2.62 Å) and 6 Zn (1 at 2.84, 1 at 2.88 and 4 at 3.04 Å)", "Zn2": "4 Rh at 2.54 Å, 4 Ag at 2.74 Å and 5 Zn (1 at 2.84 and 4 at 3.04 Å)"}, "lowest_mixture_of_other_formulas": [{"formula": "Rh3Zn4", "space_group": "R-3", "share_of_atoms": 0.875, "formation_energy_eV_per_atom": -0.451, "structure_is_from": "Alexandria"}, {"formula": "Ag", "share_of_atoms": 0.125}], "energy_above_that_mixture_meV_per_atom": 23}, "notes_on_the_results": {"notes": ["The crystal lies 26 meV per atom above another structure of this formula, one built by analogy with a form of MgRh₃Zn₄, in space group P4/mmm too but with its atoms arranged differently. That structure has a formation energy of −0.398 eV per atom and 13.7 Å³ per atom, and is listed with 8 atoms in its primitive cell. On its own mesh of k-points, that structure's gap is zero in r²SCAN.", "No lower state came from starting with parallel spins."]}, "run_times": {"relaxation_and_ground_state": ["The learned potential PET-MAD, first guess at the structure, which DFT may not use (8 atoms): 10 s on 4 vCPUs (Intel Xeon).", "r²SCAN single point, 5 runs (8 atoms): from 8 s (256 k-points, light settings) to 15 s (768 k-points) on 4 vCPUs (AMD EPYC), summing to 57 s.", "r²SCAN relaxation (8 atoms, 324 k-points, 4 steps): 10 s on 4 vCPUs (AMD EPYC).", "r²SCAN single point with band energies (8 atoms, 392 k-points, bands at 196 k-points): 20 s on 4 vCPUs (AMD EPYC).", "Together these used 6.5 vCPU-minutes."]}}